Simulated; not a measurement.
{"formula": "W2AlSi3", "space_group": "P4mm", "property": "orbital make-up of the electronic states", "method": {"name": "r²SCAN, with Löwdin's projections of the states", "program": "our DFT code", "known_error": "In our tests on 61 crystals, our DFT code and VASP agreed within 0.05 eV on a centre and 1 point on a share nine times in ten, but another choice of orbitals often changes a share by 10 to 60% of itself, and typically moves a centre by 0.1 eV, or by 0.3 for an early metal's d and 0.7 for a metal's p."}, "notes": ["Our DFT code projects the states on free atoms' orbitals, made orthogonal by Löwdin's method, and our own script averages over energy, so counts and shares are approximate.", "A shell's centre is the mean energy of the middle 80% of its filled states, over all its element's atoms, and its marks are the means around their 10% and 90% points. Its count includes its share of the bonds, so a formally empty shell has one too.", "Energies are from the Fermi level, and states are counted down to −17 eV. A shell may have gaps between its marks, so its centre is a mean and needn't be a level. Weight in a distant band can pull a mark far out, and the centre too.", "Densities of states are of both spins, and are converged to about 5%, except beside narrow peaks and in dips. Those at the Fermi level are averaged over about 0.1 eV, so beside a steep edge they take in its tail.", "The rest of the states lies in shells that aren't named, such as most elements' outer s, or in no orbital, as between the atoms. Most metals' empty p shells aren't projected on, so their neighbours' counts and shares take in part of that weight.", "These states are calculated without spin–orbit coupling, which would split W 5d."], "values": {"filled_shells": {"W 5d": {"electrons_per_atom": 5.4, "centre_eV": -2.64, "lower_mark_eV": -6.9, "upper_mark_eV": -0.7}, "Al 3p": {"electrons_per_atom": 2.1, "centre_eV": -4.31, "lower_mark_eV": -10.0, "upper_mark_eV": -0.9}, "Si 3p": {"electrons_per_atom": 2.7, "centre_eV": -4.29, "lower_mark_eV": -9.2, "upper_mark_eV": -1.4}}, "states_at_the_fermi_level_per_eV_per_atom": 0.32, "mean_states_per_eV_per_atom_in_ranges_from_the_fermi_level": {"−1.5 to 0 eV": 0.49, "−0.3 to 0 eV": 0.34, "0 to 0.3 eV": 0.31, "0 to 1.5 eV": 0.16}, "shares_at_the_fermi_level_percent": {"W 5d": 81, "Si 3p": 9, "Al 3p": 4, "the rest": 5}, "states_at_the_fermi_level_per_eV_per_atom_of_its_element": {"W 5d": 0.79, "Al 3p": 0.081, "Si 3p": 0.06}}, "structure": {"cell": {"a": 3.212, "c": 8.036}, "sites": [["W", "1a", 0, 0, 0], ["W", "1b", 0.5, 0.5, 0.4832], ["Al", "1a", 0, 0, 0.6631], ["Si", "1a", 0, 0, 0.3307], ["Si", "1b", 0.5, 0.5, 0.1618], ["Si", "1b", 0.5, 0.5, 0.832]], "relaxed_in": "r²SCAN", "starting_structure": "a calculated one from the Materials Project"}, "ground_state": {"method": "r²SCAN", "program": "our DFT code", "energy_above_hull_meV_per_atom": 11, "magnetic_order": "none"}, "notes_on_the_results": {"notes": ["Within 1.5 eV of the Fermi level the density of states, per eV and atom and averaged over about 0.1 eV, is highest (1.03) at the lower end of that range. Within 1.5 eV of the Fermi level it is lowest (0.055) at +0.65 eV."]}, "run_times": {"this_property": ["Our DFT code, r²SCAN single point with density of states (6 atoms, 605 k-points, 3,200-point k-mesh for the density of states): 24 s on 4 vCPUs (AMD EPYC)."]}}